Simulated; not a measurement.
{"formula": "LiCdAs", "space_group": "F-43m", "property": "surface energy and band edges", "of": {"face": "(1 1 0)", "termination": "LiCdAs, with LiCdAs at 2.22 Å beneath it as cut"}, "method": {"name": "r²SCAN on a slab, with HSE06 for the band edges that are marked so", "program": "dft", "known_error": "In our tests on ten faces, ionisation energies were on average 0.4 eV off in HSE06 and 0.8 in r²SCAN, and up to 1.1 and 1.7 too low (MgO), and seven faces' affinities 0.3 and 0.4 eV off on average, and up to 0.9 and 1.2; the surface energy is untested."}, "notes": ["The slab is bare and stoichiometric. A learned potential (PET-OMat) chose its cut and starting positions, from which r²SCAN relaxed it, with its middle held. A reconstruction may have been missed."], "caution": "The crystal's structure or ground state is in some doubt; see the notes after the results.", "values": {"surface_energy_J_per_m2": 0.58, "ionisation_energy_eV": 4.32, "electron_affinity_eV": 3.88, "ionisation_energy_hse06_eV": 4.46, "electron_affinity_hse06_eV": 3.77, "gap_at_face_eV": 0.44, "tensile_surface_stress_averaged_over_directions_N_per_m": 0.3, "outer_atoms_move_out_from_slab_middle_A": {"Li": 0.04, "Cd": -0.42, "As": 0.14}}, "structure": {"cell": {"a": 6.278}, "sites": [["Li", "4a", 0, 0, 0], ["Cd", "4b", 0.5, 0.5, 0.5], ["As", "4c", 0.25, 0.25, 0.25]], "relaxed_in": "r²SCAN", "starting_structure": "a calculated one from the Materials Project", "slab": {"atoms": 30, "thickness_A": 22.2, "surface_cell": {"a": 4.44, "b": 6.28, "gamma": 90.0}}}, "ground_state": {"method": "r²SCAN", "program": "dft", "energy_above_hull_meV_per_atom": 0, "magnetic_order": "none"}, "notes_on_the_results": {"notes": ["The cut breaks 7.2 Cd–As (2.72 Å) and 7.2 Li–As (2.72 Å) bonds per nm², besides 14.4 Li–Cd (3.14 Å) contacts, for the two new faces together.", "The remaining notes are on the crystal's structure and ground state.", "Learned potentials relaxed some other structures of this formula and put them higher, and DFT didn't calculate them, so one may still be lower.", "In r²SCAN, a gap as narrow as this crystal's is often half the real one, or less."]}, "run_times": {"this_property": ["The learned potential PET-OMat, first guess at the structure, which DFT may not use (3 atoms): 9 s on 4 vCPUs (AMD EPYC).", "The learned potential PET-OMat, screening and relaxations of candidate slabs, 5 runs (at most 128 atoms): from 31 s (1 face) to 2.7 min (7 faces) on 16 vCPUs, summing to 5.9 min.", "r²SCAN single point, 12 runs: from 9 s (6 atoms, 275 k-points) to 57 s (3 atoms, 3,510 k-points) on 4 vCPUs (AMD EPYC), summing to 4.8 min.", "r²SCAN single point, 12 runs: from 16 s (18 atoms, 169 k-points, cell with vacuum) to 3.2 min (84 atoms, 49 k-points, cell with vacuum) on 16 vCPUs (AMD EPYC), summing to 12 min.", "r²SCAN relaxation in a fixed cell, 4 runs (cell with vacuum): from 23 s (21 atoms, 20 k-points, 5 steps) to 53 s (42 atoms, 16 k-points, 5 steps) on 16 vCPUs (AMD EPYC), summing to 2.6 min.", "r²SCAN single point with band energies, 2 runs (cell with vacuum): 51 s (42 atoms, 25 k-points, bands at 16 k-points) and 60 s (30 atoms, 35 k-points, bands at 26 k-points) on 16 vCPUs (AMD EPYC).", "r²SCAN single point with band energies, 2 runs (3 atoms, bands at 1 k-point): 5 s (6×6×6 k-mesh) and 5 s (7×7×7 k-mesh) on 4 vCPUs (AMD EPYC).", "HSE06 single point (3 atoms, 6×6×6 k-mesh): 8 s on 16 vCPUs (AMD EPYC).", "HSE06 single point, 2 runs (cell with vacuum): 40 s (21 atoms, 12 k-points) and 59 s (30 atoms, 9 k-points) on 16 vCPUs (AMD EPYC).", "Together these used 6.7 vCPU-hours.", "These runs were for 6 cuts of its faces together."]}}